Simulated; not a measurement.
{"formula": "FeRh4Zn2In", "space_group": "P4/mmm", "property": "plasma frequency and Fermi velocity", "method": {"name": "r²SCAN", "program": "The DFT code and BoltzTraP2 26.3.1", "known_error": "In our tests on 28 metals, its plasma frequencies missed the measured ones by 13% in the median and were mostly too high, most of all in the magnets Fe and FeSn, at 1.7 and 2.6 times the measured."}, "notes": ["BoltzTraP2 interpolated the bands from 180 irreducible k-points. The sums over the Fermi surface are at 300 K, without spin–orbit coupling. The plasma frequency is Drude's, unscreened. All electrons are taken to have one mean free path λ, which isn't calculated. Correlations that make electrons heavier are left out.", "These are the figures of the magnetic order that is given, and can change much with that order.", "The remaining notes are on the crystal's structure and ground state.", "r²SCAN puts the magnetic metals Cr, Fe and Co too low in energy beside many of their compounds, so one that has been made can seem unstable, most of all where that element is among its competing phases.", "r²SCAN can give a metal moments that are too large, or that the real one lacks, and can choose the wrong order."], "values": {"plasma_frequency_eV": 4.78, "rms_fermi_velocity_1e5_m_per_s": 5.89, "resistivity_times_mean_free_path_1e-16_ohm_m2": 14.3, "lowest_plasma_frequency_eV": 4.49, "highest_plasma_frequency_eV": 4.92, "resistivity_times_mean_free_path_along_best_axis_1e-16_ohm_m2": 13.8, "resistivity_times_mean_free_path_along_worst_axis_1e-16_ohm_m2": 15.6, "spin_polarisation_of_current_percent": 28}, "structure": {"cell": {"a": 4.286, "c": 6.14}, "sites": [["Fe", "1a", 0, 0, 0], ["Rh", "4i", 0, 0.5, 0.2383], ["Zn", "1b", 0, 0, 0.5], ["Zn", "1c", 0.5, 0.5, 0], ["In", "1d", 0.5, 0.5, 0.5]], "relaxed_in": "r²SCAN", "starting_structure": "a calculated one from the Open Quantum Materials Database"}, "ground_state": {"method": "r²SCAN", "program": "dft", "energy_above_hull_meV_per_atom": 25, "magnetic_order": "ferromagnetic"}, "notes_on_the_results": {"notes": ["The plasma frequency is 4.92 eV in the ab plane and 4.49 along c, with a root mean square of 4.78.", "The resistivity times λ is 13.8 × 10⁻¹⁶ Ω m² in the ab plane and 15.6 along c, with a harmonic mean of 14.3.", "The mean plasma frequency is 3.82 eV for the majority spin and 2.87 eV for the minority spin, which add in squares. In these sums the two spins have 0.20 and 0.15 states per eV and atom, with root-mean-square velocities of 6.20 and 5.45 × 10⁵ m/s. With one relaxation time, the current's spin polarisation is 28%, in favour of the majority spin."]}, "run_times": {"this_property": ["r²SCAN single point with band energies, 3 runs (8 atoms, 768 k-points, spin-polarised): from 11 s (bands at 75 k-points) to 19 s (bands at 320 k-points) on 16 vCPUs (AMD EPYC), summing to 42 s.", "BoltzTraP2, band interpolation and Boltzmann transport, 2 runs (8 atoms, 13 bands): 26 s (180 irreducible k-points) and 37 s (75 irreducible k-points) on 4 vCPUs (AMD EPYC).", "Together these used 15 vCPU-minutes."]}}